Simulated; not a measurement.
{"formula": "Lu2O3", "space_group": "Ia-3", "property": "point defect", "of": {"defect": "Zr on Lu's site", "site": ["Lu", "8a", 0, 0, 0]}, "method": {"name": "HSE06 supercell at one k-point, with the atoms relaxed from where r²SCAN left them after a search in PBEsol, and corrected for its size, with r²SCAN's changes of energy in a larger supercell of 160 atoms", "program": "VASP 6.6.1, with our DFT code for the band gap and the permittivities, and pydefect 0.10.1 for the correction", "known_error": "Twenty donors' levels were 0.13 eV from measured ones on average, but the eight deeper than 0.1 eV were 0.3 off and the worst 1.2; those tests had no larger supercell and no relaxation in the hybrid."}, "notes": ["Where Zr has a partly filled d or f shell, its levels are less sure, since its starting structures and spins come from semilocal functionals, and a hybrid too can misplace such a shell.", "Only the nearest neighbours are listed, so longer bonds may be left out. An element's sites are numbered in the order in which the structure lists them.", "The remaining notes are on the crystal's structure and ground state.", "The gap in r²SCAN is typically 20 to 30% too narrow, by our tests."], "caution": "Some of these results are doubtful; see the notes after them.", "values": {"host_band_gap_eV": 5.36, "stable_charges": null, "transition_levels": [{"charges": "+1/-1", "above_valence_band_eV": null, "below_conduction_band_eV": null}]}, "structure": {"cell": {"a": 10.359}, "sites": [["Lu", "8a", 0, 0, 0], ["Lu", "24d", 0.2831, 0, 0.25], ["O", "48e", 0.0975, 0.1417, 0.6299]], "relaxed_in": "r²SCAN", "starting_structure": "a calculated one from the Materials Project"}, "ground_state": {"method": "r²SCAN", "program": "our DFT code", "energy_above_hull_meV_per_atom": 0, "magnetic_order": "none"}, "notes_on_the_results": {"notes": ["Charges from +1 to −1 were calculated, in a supercell of 80 atoms whose images lie 10.4 Å apart. There, at one mean-value k-point, away from Γ, VASP relaxed 24 defect structures with PBEsol, and then, with r²SCAN, the best at each charge that the defect held. A relaxation stops, often at its first step in the second functional, once it is predicted to gain under 4 meV more in the first or 8 meV in the second, and that gain is counted. One that runs out of steps may have up to 50 meV left. The size correction (after Kumagai and Oba) uses a static permittivity of 12.6. Each of two sites of Lu had its own search through the charges. The numbers here are for the site Lu1, on which the defect costs least in r²SCAN, to within 0.05 eV, at a charge of 0.", "VASP then relaxed the perfect cell and four of the defect's structures in HSE06, on the same lattice. The perfect cell's atoms hardly moved. The valence-band top is the perfect cell's highest level, moved by r²SCAN's step from its k-point to the true top, and the gap of 5.4 eV is HSE06's by our DFT code.", "With r²SCAN, VASP also relaxed the states that are stable or nearly so in a larger supercell, of 160 atoms whose images lie 14.6 Å apart, and corrected them likewise. That changed their energies by +0.03 eV at +1 and +0.29 eV at 0. HSE06 wasn't run in that cell, and its energies at those charges are given the same changes. A still larger cell might move a level by up to as much again, either way.", "As the Fermi level rises through the gap, the defect's charge seems to go from +1 to −1. (+1/−1) isn't settled: at a charge of 0, the study in r²SCAN, with self-interaction taken out, traps its electron, and the hybrid binds it less than that study does, and by under 0.6 eV if at all, starting from a structure from that study. Whatever that state's energy, the charges +1 and −1 cross 5.13 eV above the valence-band top and 0.23 eV below the conduction-band bottom, so the donor level is at least that deep. The charge of −1 may not be stable at all, since the state at a charge of 0 may lie lower.", "Counting from the valence-band top, the study from r²SCAN's energies, in the same gap, has (+1/0) at 4.38 eV. That study's energy at a charge of 0 isn't plain r²SCAN's, whose self-interaction tends to spread a carrier. The trapped electron's energy is taken from its orbital, as calculated in the same structure without that carrier.", "At a charge of +1, it has 6 O at 2.11 Å, where Lu had 6 O at 2.23 Å. At a charge of −1, it has 6 O at 2.13 to 2.29 Å, where Lu had 6 O at 2.23 Å, and lies 0.3 Å off the site.", "The defect's own relaxation in HSE06 gained 0.01 eV at +1 and 0.01 eV at −1. With self-interaction taken out, the study in r²SCAN traps an electron 0.98 eV from the conduction-band bottom, at a charge of 0. Methods can differ by half an eV or more on such a carrier, even on one structure.", "The levels on the other site are only for information, and are from r²SCAN's energies in the first supercell, counted from HSE06's valence-band top. On Lu2 it costs 0.08 eV less in mid-gap, and has (+1/0) at 4.47 eV.", "These further numbers aren't settled. A state at a charge of 0 isn't counted, since a carrier is bound less than in r²SCAN with its self-interaction taken out. If it is counted, then by HSE06's own states, at +1, 0 and −1, the metastable (+1/0) lies 0.16 eV below the conduction-band bottom.", "No starting structure put a second electron into the first one's distortion, so a state with two may lie lower than any here, which would deepen its level or add one.", "HSE06 often makes so wide a gap too narrow, by a few tenths of an eV or, in the widest, by over 2 eV, so levels may lie further from one edge or both than is given, and one just inside the true gap may be missed.", "The remaining notes are on the crystal's structure and ground state.", "Only estimates put some other structures of this formula higher, so one may still be lower. They rest partly on a stored DFT result in our DFT code's r²SCAN+rVV10, shifted by a fit to the scale of our DFT code's r²SCAN, and partly on a structure that a learned potential relaxed, and DFT didn't."]}, "run_times": {"this_property": ["Our DFT code, r²SCAN single point (40 atoms, 3×3×3 k-mesh): 17 s on 4 vCPUs (AMD EPYC).", "Our DFT code, HSE06 single point with band energies (40 atoms, 3×3×3 k-mesh, bands at 3 k-points): 3.6 min on 32 vCPUs (AMD EPYC).", "Our DFT code, r²SCAN single point with band energies (40 atoms, 32 k-points, bands at 4 k-points): 18 s on 4 vCPUs (AMD EPYC).", "Our DFT code, r²SCAN DFPT Γ-point phonons, permittivity and Born charges with their ground state (40 atoms, 3×3×3 k-mesh, further k-points of its own for the field's response): 3.4 min on 16 vCPUs (AMD EPYC).", "pydefect, finite-size charge corrections, 39 runs: 2 to 6 s each on 4 vCPUs, summing to 2.0 min.", "Its runs, timed or not, include those on the perfect crystal, and the semilocal search for the defect's structures."]}}